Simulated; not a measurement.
{"formula": "Y6CoSb2", "space_group": "P-62m", "property": "Bader charges", "method": {"name": "r²SCAN+rVV10, with Bader's analysis of the density", "program": "our DFT code", "known_error": "In our tests on over 100 crystals, our DFT code's and VASP's mean charges of an element differed by 0.01 e in the median, and by about 0.3 e at most, in perchlorates, where our DFT code's match a calculation with all the electrons."}, "notes": ["Sites are numbered by element in the order of the structure's list, and are given only where an element's atoms differ by 0.05 e or more.", "A Bader charge is not an oxidation state: in a salt it's usually smaller, and in an alloy it also counts how the atoms share the space.", "Our own script averages the atoms' charges, and gives any maximum of the density on a bond between two like atoms of a non-metal or metalloid to those atoms.", "Electrons between the atoms, as in an electride, count as an atom's unless the density has a maximum there.", "The values leave out spin–orbit coupling.", "The remaining notes are on the crystal's structure and ground state.", "r²SCAN puts the magnetic metals Cr, Fe and Co too low in energy beside many of their compounds, so one that has been made can seem unstable, most of all where that element is among its competing phases.", "r²SCAN+rVV10 can give a metal moments that are too large, or that the real one lacks, and can choose the wrong order."], "values": {"mean_charges_e": {"Y": 1.23, "Co": -3.02, "Sb": -2.18}, "charges_of_unlike_sites_e": {"Y1": 1.3, "Y2": 1.15}, "mean_basin_volumes_Å3": {"Y": 20.2, "Co": 36.6, "Sb": 41.8}}, "structure": {"cell": {"a": 8.227, "c": 4.12}, "sites": [["Y", "3f", 0.4017, 0, 0], ["Y", "3g", 0.7612, 0, 0.5], ["Co", "1a", 0, 0, 0], ["Sb", "2d", "1/3", "2/3", 0.5]], "relaxed_in": "r²SCAN+rVV10", "starting_structure": "a calculated one from the Open Quantum Materials Database"}, "ground_state": {"method": "r²SCAN+rVV10", "program": "our DFT code", "energy_above_hull_meV_per_atom": 19, "magnetic_order": "ferromagnetic"}, "run_times": {"this_property": ["Our DFT code, r²SCAN+rVV10 single point with Bader charges (9 atoms, 432 k-points, spin-polarised): 71 s on 16 vCPUs (AMD EPYC)."]}}